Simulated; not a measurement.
{"formula": "CaMg2Ag4Zn", "space_group": "R-3m", "property": "electric field gradients and quadrupole couplings", "method": {"name": "r²SCAN", "program": "dft", "known_error": "In our tests on 74 crystals, 83 quadrupole couplings of various elements lay typically 10% from the measured ones, and within 25% four times in five, though small ones can be far off."}, "notes": ["The gradients are for atoms at rest. Vzz is the tensor's principal value of largest size. A coupling is the size of eQVzz/h, for the isotope's tabulated quadrupole moment Q (Stone, IAEA, INDC(NDS)-0833, 2021). A site's number counts its element's sites in the structure's order."], "caution": "Some of these results are doubtful; see the notes after them.", "values": {"sites": {"Ca": {"Vzz_1e21_V_per_m2": -0.87, "asymmetry": 0.0, "isotope": "43Ca", "quadrupole_coupling_size_MHz": 0.86, "highest_NQR_line_MHz": 0.184}, "Mg": {"Vzz_1e21_V_per_m2": 1.08, "asymmetry": 0.0, "isotope": "25Mg", "quadrupole_coupling_size_MHz": 5.21, "highest_NQR_line_MHz": 1.56}, "Ag1": {"Vzz_1e21_V_per_m2": 2.86, "asymmetry": 0.0}, "Ag2": {"Vzz_1e21_V_per_m2": 0.66, "asymmetry": 0.0}, "Zn": {"Vzz_1e21_V_per_m2": 0.15, "asymmetry": 0.0, "Vzz_axis": "along c (towards a neighbouring Ag)", "isotope": "67Zn", "quadrupole_coupling_size_MHz": 0.453, "highest_NQR_line_MHz": 0.136}}}, "structure": {"cell": {"a": 4.619, "c": 25.781}, "sites": [["Ca", "3a", 0, 0, 0], ["Mg", "6c", 0, 0, 0.2397], ["Ag", "6c", 0, 0, 0.1298], ["Ag", "6c", 0, 0, 0.3993], ["Zn", "3b", 0, 0, 0.5]], "relaxed_in": "r²SCAN", "starting_structure": "a calculated one from the Alexandria database"}, "ground_state": {"method": "r²SCAN", "program": "dft", "energy_above_hull_meV_per_atom": 88, "magnetic_order": "none"}, "notes_on_the_results": {"notes": ["At Ca, Mg, Ag1 and Ag2, a coarser mesh of k-points may change the gradient by up to a quarter, or by 0.04 × 10²¹ V/m² where it is small."]}, "run_times": {"this_property": ["r²SCAN single point with electric field gradients, 2 runs (8 atoms): 11 s (1,372 k-points) and 14 s (2,916 k-points) on 16 vCPUs (AMD EPYC)."]}}